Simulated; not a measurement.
{"material": "amorphous Mg₀.₈Nb₀.₂O₁.₁₁N₀.₁₂ on monolayer MoTe₂", "family": "amorphous insulators on monolayer channels", "design": {"channel": "MoTe2", "host": "Mg", "guest": "Nb", "share": 0.2, "nitrogen": 0.1}, "what": "one periodic stack of amorphous Mg₀.₈Nb₀.₂O₁.₁₁N₀.₁₂ and monolayer MoTe₂, with two interfaces", "formula": "Mg60Mo12Nb15H8N9O88Te24", "method": "A stack is periodic, with one perfect trigonal prismatic sheet of 12 formula units between the two faces of a film of the insulator. The film was melted and quenched alone by the learned potential PET-MAD, with every mass set to 25 u, and four hydrogens on each face, which extra anions balance (two H₂O in an oxide). Restraints kept it within 21 Å, the anions apart, and each hydrogen on an anion near its face. That potential, with D3's dispersion, laid the sheet on the film and set the stack's height. Then r²SCAN+rVV10 relaxed its atoms for up to about eight steps at Γ, and r²SCAN at one other k-point lined up the sheet and the film's middle by the potentials at their atoms. The insulator's edges are medians over 6 cells of the glass alone, which PET-MAD quenched and r²SCAN relaxed. They are from PBE0 with 1/ε∞ of exact exchange, in one snapshot of PET-MAD's zero-point and 300 K vibrations. The sheet is cut from the 2H crystal, as r²SCAN+rVV10 relaxes that. Its edges are the free sheet's in HSE06, each moved as spin–orbit coupling moves r²SCAN's. The code is our DFT code, but for the crystal, the spin–orbit shifts and the glass's ε∞, which are VASP's.", "check_against_measurements": {"summary": "This method failed its check, against 20 barriers for holes by photoemission on MoS₂ and WS₂ of one or more layers. A change of insulator was 1.31 eV off (root mean square), where 0.5 was allowed and predicting no change gives 1.28. The values were 1.0 eV off, and the worst, one each of TiO₂ and ZnO, 2.5 eV. Three changes of channel on silica were 0.95 eV off, against 0.57. Six conduction edges by internal photoemission were from 0.4 eV too low to 1.4 eV too high. These figures are from before hydrogen was tethered to the anions in the melt. The channel's gap, which the barrier for electrons subtracts, is unchecked, as are the density, the permittivity and the bonds.", "properties": {}}, "caveats": ["The barriers rest on the dipoles of the film's faces, which the potential and the assumed amount of hydrogen set, and the standard errors leave that out. The potential feels no long-range field, and nothing keeps a film unpolarised. So a stack's barriers are for the film's middle, between faces whose own can differ by 2 eV. An insulator that is grown on a sheet may meet it quite differently, and its screening of the sheet's gap isn't included.", "A stack has a gap if r²SCAN gives it over 0.3 eV at its one k-point. The others are averaged in, and the mean is unsound if they are the majority.", "By our own rule, a cell is partly crystallised if its cations' strongest Bragg peak is over half a perfect crystal's. Glassy ones have 0.15 to 0.4 of it, and some lie between.", "The hybrid's gaps of these glasses can miss those of real films by about 2 eV either way. Silica's is 9.9 eV against a measured 8.9 (Afanas'ev and Stesmans, 2000).", "The quick quench leaves defects in some films, such as molecules of water, or silicon with under four anions."], "this_stack": {"electron_barrier_ev": 2.283, "hole_barrier_ev": 1.751, "r2scan_gap_at_one_k_point_ev": 1.254}, "mean_of_all_stacks": {"electron_barrier_ev": 2.104, "hole_barrier_ev": 1.933, "percent_with_a_gap": 100.0}, "partly_crystallised": false, "strongest_bragg_peak_of_the_cations": 0.346, "closest_pair_across_without_hydrogen": {"atoms": "Te–Mg", "angstrom": 2.89}, "hydrogens_on_no_anion": 0, "oxygens_with_two_or_more_hydrogens": 0, "quench_ps": 15.9, "structure_from_learned_potential": {"lattice_angstrom": [[12.271, 0.0, 0.0], [-6.135, 10.627, 0.0], [0.0, 0.0, 24.76]], "sites_fractional": [["Mo", 0.1624, 0.6471, 0.0614], ["Te", 0.8283, 0.3115, 0.9876], ["Te", 0.828, 0.3108, 0.1313], ["Mo", 0.3319, 0.9801, 0.063], ["Te", 0.9963, 0.6478, 0.9897], ["Te", 0.9941, 0.6428, 0.1348], ["Mo", 0.1594, 0.1436, 0.0614], ["Te", 0.8316, 0.8139, 0.9891], ["Te", 0.8267, 0.8127, 0.135], ["Mo", 0.3301, 0.4816, 0.0607], ["Te", 0.9946, 0.1443, 0.988], ["Te", 0.9957, 0.1483, 0.1342], ["Mo", 0.4961, 0.8122, 0.062], ["Te", 0.1631, 0.4809, 0.9879], ["Te", 0.161, 0.479, 0.1322], ["Mo", 0.4987, 0.3116, 0.06], ["Te", 0.1632, 0.9753, 0.9917], ["Te", 0.1629, 0.9798, 0.1353], ["Mo", 0.6629, 0.6467, 0.0608], ["Te", 0.328, 0.3117, 0.9887], ["Te", 0.3307, 0.3115, 0.1297], ["Mo", 0.8299, 0.98, 0.062], ["Te", 0.4968, 0.6473, 0.9881], ["Te", 0.4972, 0.6465, 0.1341], ["Mo", 0.6608, 0.1445, 0.0604], ["Te", 0.3307, 0.8137, 0.9894], ["Te", 0.3293, 0.8117, 0.1348], ["Mo", 0.8284, 0.4792, 0.0606], ["Te", 0.4942, 0.1429, 0.9877], ["Te", 0.4991, 0.1481, 0.1346], ["Mo", 0.9944, 0.8115, 0.0636], ["Te", 0.6625, 0.4793, 0.9876], ["Te", 0.6627, 0.4796, 0.1328], ["Mo", 0.996, 0.3123, 0.0598], ["Te", 0.6622, 0.9768, 0.9893], ["Te", 0.6626, 0.9805, 0.134], ["O", 0.0837, 0.5274, 0.424], ["O", 0.2318, 0.1903, 0.423], ["Mg", 0.3924, 0.3853, 0.5847], ["Mg", 0.8558, 0.1146, 0.5085], ["Nb", 0.894, 0.7053, 0.3501], ["Mg", 0.9943, 0.1542, 0.7281], ["O", 0.6608, 0.0064, 0.5164], ["O", 0.7559, 0.4157, 0.2393], ["O", 0.3031, 0.2195, 0.629], ["Mg", 0.6786, 0.4944, 0.28], ["Mg", 0.0787, 0.9425, 0.7428], ["Nb", 0.7751, 0.2993, 0.2794], ["O", 0.3352, 0.6511, 0.4243], ["Mg", 0.3798, 0.8453, 0.6179], ["O", 0.5366, 0.2734, 0.8257], ["Mg", 0.9117, 0.9571, 0.8159], ["Nb", 0.1384, 0.3509, 0.6357], ["O", 0.7289, 0.0814, 0.8652], ["Mg", 0.8018, 0.7049, 0.8139], ["O", 0.497, 0.3987, 0.2815], ["Mg", 0.3728, 0.0099, 0.6943], ["O", 0.4264, 0.1614, 0.7356], ["O", 0.3536, 0.5359, 0.8246], ["Nb", 0.6604, 0.4577, 0.4299], ["O", 0.9166, 0.2736, 0.467], ["O", 0.8297, 0.2257, 0.5728], ["O", 0.1496, 0.7058, 0.8367], ["Mg", 0.8726, 0.1169, 0.6209], ["Mg", 0.326, 0.501, 0.7437], ["Nb", 0.6473, 0.1603, 0.5925], ["O", 0.7348, 0.8199, 0.8322], ["Mg", 0.9718, 0.5526, 0.8179], ["O", 0.8618, 0.5383, 0.6384], ["O", 0.926, 0.6537, 0.4189], ["Mg", 0.1696, 0.2096, 0.5027], ["Mg", 0.2117, 0.694, 0.4629], ["Mg", 0.33, 0.302, 0.2445], ["Mg", 0.3825, 0.4405, 0.4541], ["O", 0.5116, 0.641, 0.7239], ["O", 0.5673, 0.5219, 0.6011], ["Mg", 0.8127, 0.3426, 0.5047], ["Nb", 0.1102, 0.9173, 0.4937], ["Mg", 0.6181, 0.6886, 0.388], ["N", 0.3002, 0.0087, 0.4797], ["O", 0.2013, 0.8917, 0.7214], ["Mg", 0.2992, 0.6638, 0.8272], ["Nb", 0.3975, 0.9598, 0.3758], ["O", 0.2429, 0.887, 0.2938], ["Mg", 0.1427, 0.452, 0.2737], ["O", 0.4156, 0.8079, 0.5303], ["Mg", 0.3532, 0.6181, 0.5678], ["Mg", 0.6149, 0.2754, 0.7451], ["N", 0.3703, 0.2787, 0.5148], ["Mg", 0.3302, 0.2438, 0.7067], ["O", 0.0964, 0.3621, 0.3431], ["O", 0.4052, 0.3899, 0.7502], ["O", 0.7364, 0.8095, 0.6259], ["Nb", 0.9093, 0.9684, 0.3762], ["Mg", 0.1325, 0.5807, 0.6882], ["O", 0.4283, 0.5568, 0.5165], ["Mg", 0.9094, 0.8761, 0.5841], ["O", 0.016, 0.895, 0.6474], ["O", 0.8455, 0.586, 0.8612], ["O", 0.7818, 0.4369, 0.7784], ["O", 0.6812, 0.1604, 0.7664], ["O", 0.3069, 0.4733, 0.6206], ["O", 0.4883, 0.9168, 0.3269], ["O", 0.0244, 0.9452, 0.4374], ["O", 0.0119, 0.6044, 0.7355], ["Nb", 0.6634, 0.0532, 0.7098], ["O", 0.8391, 0.9931, 0.4437], ["Mg", 0.3357, 0.1088, 0.5701], ["Mg", 0.9127, 0.6296, 0.5], ["Mg", 0.9271, 0.2429, 0.383], ["Mg", 0.146, 0.8419, 0.6464], ["N", 0.9887, 0.6313, 0.319], ["O", 0.6095, 0.175, 0.6632], ["O", 0.7708, 0.3801, 0.4361], ["O", 0.8475, 0.9939, 0.5637], ["O", 0.8641, 0.3484, 0.3453], ["O", 0.6045, 0.5456, 0.8211], ["O", 0.7448, 0.1148, 0.3804], ["O", 0.9388, 0.9765, 0.7359], ["Mg", 0.4606, 0.2543, 0.3297], ["Mg", 0.6791, 0.4405, 0.84], ["O", 0.5011, 0.7554, 0.6128], ["O", 0.3033, 0.0043, 0.8407], ["O", 0.645, 0.4183, 0.6952], ["Nb", 0.3655, 0.1823, 0.4538], ["O", 0.7969, 0.7744, 0.3966], ["O", 0.0754, 0.0177, 0.8717], ["Mg", 0.176, 0.7185, 0.3271], ["O", 0.1116, 0.7529, 0.5093], ["O", 0.7085, 0.3341, 0.5748], ["N", 0.2856, 0.4363, 0.245], ["O", 0.9729, 0.1545, 0.8084], ["O", 0.6598, 0.7722, 0.5159], ["O", 0.5059, 0.111, 0.5512], ["Mg", 0.5812, 0.5204, 0.738], ["O", 0.6672, 0.0149, 0.6226], ["Mg", 0.4393, 0.74, 0.353], ["N", 0.1223, 0.0339, 0.5454], ["Mg", 0.6659, 0.9806, 0.4331], ["O", 0.2714, 0.6534, 0.7422], ["N", 0.09, 0.2912, 0.5555], ["O", 0.3415, 0.4468, 0.3718], ["O", 0.2532, 0.6128, 0.3225], ["O", 0.7458, 0.1452, 0.2544], ["Nb", 0.0813, 0.3981, 0.5026], ["Mg", 0.5478, 0.675, 0.8163], ["Mg", 0.4508, 0.9713, 0.5018], ["N", 0.7847, 0.6657, 0.7285], ["O", 0.7874, 0.9357, 0.3194], ["Mg", 0.6012, 0.5846, 0.524], ["O", 0.2576, 0.8103, 0.3961], ["Mg", 0.4262, 0.5089, 0.3015], ["Nb", 0.6529, 0.8766, 0.5713], ["O", 0.477, 0.7913, 0.8183], ["Mg", 0.6497, 0.9198, 0.8282], ["Mg", 0.8897, 0.4091, 0.6046], ["O", 0.0468, 0.4372, 0.6383], ["O", 0.9753, 0.4107, 0.2477], ["Mg", 0.1947, 0.2599, 0.3571], ["O", 0.042, 0.1663, 0.6486], ["O", 0.003, 0.8915, 0.3361], ["O", 0.2579, 0.1851, 0.3018], ["Nb", 0.2109, 0.4965, 0.3902], ["O", 0.3126, 0.9704, 0.6187], ["Mg", 0.7091, 0.7779, 0.2802], ["Nb", 0.3627, 0.1576, 0.8104], ["Mg", 0.826, 0.8352, 0.4737], ["O", 0.1612, 0.3554, 0.7125], ["O", 0.9847, 0.8324, 0.806], ["Mg", 0.4175, 0.4213, 0.829], ["O", 0.66, 0.9232, 0.7463], ["O", 0.195, 0.7108, 0.6308], ["Mg", 0.8436, 0.8343, 0.6917], ["O", 0.6146, 0.2349, 0.3172], ["O", 0.8393, 0.1498, 0.6947], ["N", 0.1859, 0.3781, 0.4535], ["Mg", 0.5695, 0.6575, 0.6479], ["Mg", 0.6721, 0.2249, 0.3915], ["Mg", 0.1069, 0.6359, 0.5651], ["O", 0.5237, 0.0333, 0.4286], ["O", 0.9548, 0.4925, 0.5338], ["Mg", 0.1775, 0.7498, 0.7611], ["Mg", 0.1879, 0.0094, 0.3203], ["O", 0.3083, 0.2519, 0.8544], ["Mg", 0.6831, 0.0228, 0.3135], ["Mg", 0.126, 0.0782, 0.6248], ["Mg", 0.1358, 0.1764, 0.8275], ["O", 0.5666, 0.549, 0.4374], ["O", 0.5698, 0.8079, 0.4127], ["O", 0.0124, 0.135, 0.3652], ["O", 0.7263, 0.5235, 0.3597], ["O", 0.9166, 0.7859, 0.5227], ["Mg", 0.8478, 0.2117, 0.8152], ["O", 0.7907, 0.6815, 0.2849], ["Mg", 0.4655, 0.7804, 0.7359], ["O", 0.9564, 0.3897, 0.8358], ["O", 0.1987, 0.5713, 0.5267], ["O", 0.5481, 0.6827, 0.3151], ["O", 0.2051, 0.1259, 0.7637], ["N", 0.5246, 0.2957, 0.4139], ["Mg", 0.4751, 0.719, 0.4764], ["Mg", 0.125, 0.8696, 0.8527], ["Nb", 0.8312, 0.5468, 0.7149], ["Mg", 0.6773, 0.4551, 0.6158], ["Mg", 0.9268, 0.5003, 0.389], ["O", 0.3536, 0.0806, 0.3624], ["O", 0.4713, 0.9229, 0.6928], ["O", 0.721, 0.5244, 0.5027], ["H", 0.2927, 0.9076, 0.2615], ["H", 0.9655, 0.5934, 0.2813], ["H", 0.3234, 0.4959, 0.213], ["H", 0.9699, 0.4546, 0.2167], ["H", 0.6661, 0.1011, 0.8779], ["H", 0.8724, 0.6184, 0.8971], ["H", 0.1139, 0.0598, 0.9051], ["H", 0.0267, 0.3915, 0.8537]]}, "structure_after_r2scan": {"lattice_angstrom": [[12.271, 0.0, 0.0], [-6.135, 10.627, 0.0], [0.0, 0.0, 24.76]], "sites_fractional": [["Mo", 0.1419, 0.6129, 0.0577], ["Te", 0.8056, 0.28, 0.9854], ["Te", 0.8044, 0.2798, 0.13], ["Mo", 0.3058, 0.9479, 0.0574], ["Te", 0.9757, 0.6147, 0.9873], ["Te", 0.9732, 0.6112, 0.1307], ["Mo", 0.1366, 0.108, 0.0581], ["Te", 0.8091, 0.7821, 0.9859], ["Te", 0.8038, 0.7777, 0.131], ["Mo", 0.3064, 0.4478, 0.0569], ["Te", 0.9687, 0.1136, 0.989], ["Te", 0.9719, 0.1142, 0.1315], ["Mo", 0.4755, 0.7815, 0.0576], ["Te", 0.14, 0.4468, 0.9842], ["Te", 0.1424, 0.4481, 0.1304], ["Mo", 0.4763, 0.2792, 0.0557], ["Te", 0.1379, 0.9441, 0.9844], ["Te", 0.1411, 0.9466, 0.132], ["Mo", 0.6401, 0.6118, 0.0564], ["Te", 0.3037, 0.2768, 0.9851], ["Te", 0.3083, 0.2783, 0.1264], ["Mo", 0.8026, 0.9452, 0.0593], ["Te", 0.4741, 0.6142, 0.984], ["Te", 0.4754, 0.6138, 0.129], ["Mo", 0.639, 0.1102, 0.0578], ["Te", 0.308, 0.7808, 0.985], ["Te", 0.3077, 0.7813, 0.13], ["Mo", 0.8046, 0.4465, 0.0576], ["Te", 0.474, 0.1112, 0.9835], ["Te", 0.4738, 0.1138, 0.1301], ["Mo", 0.9752, 0.7814, 0.0594], ["Te", 0.6407, 0.4464, 0.9829], ["Te", 0.6388, 0.446, 0.1297], ["Mo", 0.9741, 0.2839, 0.0587], ["Te", 0.64, 0.9451, 0.9845], ["Te", 0.6379, 0.9457, 0.1323], ["O", 0.0899, 0.5318, 0.4243], ["O", 0.2244, 0.1804, 0.4223], ["Mg", 0.4006, 0.3915, 0.5819], ["Mg", 0.849, 0.1121, 0.5039], ["Nb", 0.8926, 0.7, 0.3502], ["Mg", 0.9697, 0.146, 0.7261], ["O", 0.6588, 0.9942, 0.5124], ["O", 0.7568, 0.4132, 0.2379], ["O", 0.3204, 0.2287, 0.6301], ["Mg", 0.6781, 0.49, 0.2791], ["Mg", 0.0899, 0.9564, 0.7476], ["Nb", 0.7762, 0.2967, 0.2784], ["O", 0.3452, 0.6337, 0.4224], ["Mg", 0.3879, 0.8508, 0.627], ["O", 0.5427, 0.2897, 0.8292], ["Mg", 0.9268, 0.9617, 0.8238], ["Nb", 0.1507, 0.3757, 0.6356], ["O", 0.7557, 0.1049, 0.8646], ["Mg", 0.816, 0.7181, 0.8174], ["O", 0.4958, 0.3924, 0.2794], ["Mg", 0.3859, 0.0264, 0.6972], ["O", 0.4356, 0.1738, 0.7411], ["O", 0.3753, 0.5601, 0.8294], ["Nb", 0.6585, 0.4558, 0.4286], ["O", 0.913, 0.2742, 0.4649], ["O", 0.816, 0.2269, 0.5676], ["O", 0.1668, 0.7193, 0.839], ["Mg", 0.9125, 0.1597, 0.6098], ["Mg", 0.3466, 0.5325, 0.7468], ["Nb", 0.6405, 0.1671, 0.5938], ["O", 0.7496, 0.8341, 0.8387], ["Mg", 0.9849, 0.5687, 0.8224], ["O", 0.8672, 0.548, 0.6419], ["O", 0.9222, 0.6479, 0.4194], ["Mg", 0.1661, 0.2079, 0.5045], ["Mg", 0.2297, 0.6996, 0.4691], ["Mg", 0.3285, 0.2952, 0.2428], ["Mg", 0.3831, 0.4447, 0.4536], ["O", 0.525, 0.66, 0.7203], ["O", 0.5737, 0.5311, 0.6015], ["Mg", 0.8056, 0.3431, 0.505], ["Nb", 0.1117, 0.9166, 0.4978], ["Mg", 0.62, 0.6878, 0.3856], ["N", 0.2973, 0.0095, 0.4818], ["O", 0.2126, 0.9061, 0.7251], ["Mg", 0.3201, 0.6876, 0.8303], ["Nb", 0.4033, 0.9575, 0.3714], ["O", 0.2481, 0.8811, 0.2982], ["Mg", 0.1415, 0.4487, 0.2737], ["O", 0.3913, 0.7932, 0.5139], ["Mg", 0.3565, 0.6274, 0.5616], ["Mg", 0.6232, 0.2866, 0.7483], ["N", 0.3659, 0.2793, 0.5129], ["Mg", 0.3495, 0.2605, 0.7079], ["O", 0.0948, 0.357, 0.3425], ["O", 0.4127, 0.4101, 0.7499], ["O", 0.7425, 0.8217, 0.628], ["Nb", 0.9096, 0.9636, 0.3754], ["Mg", 0.1463, 0.5797, 0.6938], ["O", 0.4356, 0.5611, 0.5155], ["Mg", 0.9254, 0.8921, 0.5863], ["O", 0.0262, 0.9131, 0.6539], ["O", 0.855, 0.6006, 0.8631], ["O", 0.7945, 0.4448, 0.7816], ["O", 0.7013, 0.1783, 0.7637], ["O", 0.3152, 0.4806, 0.6132], ["O", 0.4931, 0.9143, 0.3222], ["O", 0.021, 0.9368, 0.4408], ["O", 0.0239, 0.6109, 0.7397], ["Nb", 0.6703, 0.065, 0.7071], ["O", 0.8402, 0.9914, 0.4427], ["Mg", 0.3391, 0.1109, 0.57], ["Mg", 0.9137, 0.631, 0.5012], ["Mg", 0.9268, 0.239, 0.381], ["Mg", 0.1567, 0.8546, 0.6497], ["N", 0.9911, 0.628, 0.3211], ["O", 0.6036, 0.1796, 0.6661], ["O", 0.767, 0.3757, 0.4346], ["O", 0.8566, 0.0091, 0.5653], ["O", 0.8646, 0.3465, 0.3443], ["O", 0.6177, 0.5627, 0.8235], ["O", 0.7459, 0.1114, 0.3772], ["O", 0.9426, 0.9831, 0.7449], ["Mg", 0.4607, 0.2501, 0.3291], ["Mg", 0.6901, 0.4537, 0.8416], ["O", 0.5007, 0.7654, 0.6055], ["O", 0.3078, 0.0227, 0.8496], ["O", 0.6532, 0.4334, 0.7009], ["Nb", 0.3619, 0.1809, 0.453], ["O", 0.7978, 0.7714, 0.3966], ["O", 0.0602, 0.0747, 0.8716], ["Mg", 0.1762, 0.7104, 0.3328], ["O", 0.1116, 0.7534, 0.5133], ["O", 0.7036, 0.3432, 0.5804], ["N", 0.2823, 0.4287, 0.2435], ["O", 0.9981, 0.22, 0.7955], ["O", 0.6654, 0.7764, 0.5166], ["O", 0.5098, 0.1177, 0.546], ["Mg", 0.5934, 0.5427, 0.7397], ["O", 0.6453, 0.0135, 0.6189], ["Mg", 0.4382, 0.7337, 0.3502], ["N", 0.1221, 0.0338, 0.5505], ["Mg", 0.6659, 0.978, 0.4299], ["O", 0.2947, 0.6795, 0.7475], ["N", 0.0746, 0.2859, 0.5585], ["O", 0.3349, 0.4313, 0.3707], ["O", 0.2536, 0.6072, 0.3222], ["O", 0.7482, 0.1436, 0.2527], ["Nb", 0.0749, 0.3953, 0.5028], ["Mg", 0.5652, 0.6945, 0.8318], ["Mg", 0.4463, 0.9687, 0.4992], ["N", 0.8056, 0.6814, 0.7338], ["O", 0.7886, 0.9294, 0.3177], ["Mg", 0.6087, 0.5905, 0.5238], ["O", 0.2749, 0.8072, 0.3982], ["Mg", 0.4225, 0.4996, 0.3016], ["Nb", 0.6674, 0.8885, 0.5722], ["O", 0.5011, 0.8145, 0.8237], ["Mg", 0.6754, 0.944, 0.8264], ["Mg", 0.8849, 0.4154, 0.6047], ["O", 0.0486, 0.4529, 0.6323], ["O", 0.9747, 0.4057, 0.2446], ["Mg", 0.1926, 0.2521, 0.3554], ["O", 0.07, 0.198, 0.6579], ["O", 0.0051, 0.8891, 0.3375], ["O", 0.2562, 0.1771, 0.2998], ["Nb", 0.2088, 0.489, 0.3911], ["O", 0.3265, 0.9791, 0.6216], ["Mg", 0.709, 0.7716, 0.2792], ["Nb", 0.3667, 0.1722, 0.8148], ["Mg", 0.8311, 0.8348, 0.4743], ["O", 0.1851, 0.4351, 0.7072], ["O", 0.0055, 0.851, 0.8166], ["Mg", 0.4317, 0.4392, 0.8287], ["O", 0.6798, 0.9416, 0.7452], ["O", 0.2022, 0.7174, 0.6359], ["Mg", 0.8489, 0.8469, 0.6956], ["O", 0.6143, 0.2309, 0.3159], ["O", 0.8384, 0.1521, 0.6804], ["N", 0.1813, 0.3728, 0.4555], ["Mg", 0.5669, 0.6662, 0.6438], ["Mg", 0.6716, 0.2208, 0.3903], ["Mg", 0.1046, 0.6321, 0.5711], ["O", 0.5256, 0.0349, 0.4257], ["O", 0.9496, 0.493, 0.5331], ["Mg", 0.1914, 0.7607, 0.7612], ["Mg", 0.1892, 0.0045, 0.3217], ["O", 0.3145, 0.2734, 0.8535], ["Mg", 0.6868, 0.0182, 0.3107], ["Mg", 0.1396, 0.096, 0.6291], ["Mg", 0.1452, 0.2145, 0.8199], ["O", 0.5676, 0.5497, 0.4352], ["O", 0.5728, 0.8085, 0.4078], ["O", 0.0106, 0.13, 0.364], ["O", 0.7258, 0.5205, 0.3581], ["O", 0.9144, 0.785, 0.5274], ["Mg", 0.8627, 0.249, 0.8157], ["O", 0.7934, 0.678, 0.2839], ["Mg", 0.4871, 0.7989, 0.7415], ["O", 0.9572, 0.4123, 0.8539], ["O", 0.1908, 0.5639, 0.5295], ["O", 0.5471, 0.6743, 0.3128], ["O", 0.2168, 0.1414, 0.7654], ["N", 0.5212, 0.2946, 0.4129], ["Mg", 0.4871, 0.7238, 0.4736], ["Mg", 0.147, 0.8672, 0.8565], ["Nb", 0.8433, 0.5577, 0.7185], ["Mg", 0.6803, 0.4654, 0.6219], ["Mg", 0.9274, 0.4956, 0.3904], ["O", 0.3537, 0.0769, 0.3633], ["O", 0.4807, 0.9339, 0.6988], ["O", 0.7207, 0.5231, 0.5005], ["H", 0.2923, 0.8939, 0.2646], ["H", 0.972, 0.5999, 0.2817], ["H", 0.3224, 0.4917, 0.2127], ["H", 0.966, 0.4601, 0.2191], ["H", 0.6895, 0.1168, 0.8792], ["H", 0.8808, 0.6342, 0.8989], ["H", 0.0363, 0.1039, 0.9029], ["H", 0.0279, 0.4133, 0.8712]]}, "definitions": "The barrier for holes is the channel's valence edge less the insulator's, and that for electrons is the insulator's conduction edge less the channel's. By our own rule, the glass's valence edge passes over one filled level for every 20 anions, which in oxides usually puts it 0.2 to 0.7 eV under the highest, and with nitrogen can put it further. Its conduction edge passes over up to as many empty levels that are spread over fewer than ten atoms.", "run_times": ["r²SCAN and HSE06 on the channel in our DFT code, 2 runs (3 to 12 atoms): 17 to 235 s each on 16 vCPUs (AMD EPYC, Intel Xeon).", "melt, quench and vibrations of the glass with PET-MAD, 6 runs (123 atoms): 2,647 to 3,826 s each on 4 vCPUs (AMD EPYC).", "r²SCAN relaxation of the glass in our DFT code, 6 runs (123 atoms): 185 to 620 s each on 16 vCPUs (AMD EPYC).", "levels of the glass in our DFT code, once with HSE06 and twice with dielectric-dependent PBE0, 6 runs (123 atoms): 442 to 707 s each on 16 vCPUs (AMD EPYC, Intel Xeon).", "melt and quench of the film with PET-MAD, 16 runs (180 atoms): 2,513 to 4,135 s each on 4 vCPUs (AMD EPYC).", "relaxation of the sheet on the film with PET-MAD and D3, 16 runs (216 atoms): 531 to 1,102 s each on 4 vCPUs (AMD EPYC).", "r²SCAN+rVV10 relaxation of the stack in our DFT code, 16 runs (216 atoms): 117 to 343 s each on 16 vCPUs (AMD EPYC, Intel Xeon)."]}